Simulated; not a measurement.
{"formula": "C8H4MnO4", "space_group": "P2/c", "property": "orbital make-up of the electronic states", "method": {"name": "r²SCAN+rVV10, with Löwdin's projections of the states", "program": "our DFT code", "known_error": "In our tests on 61 crystals, our DFT code and VASP agreed within 0.05 eV on a centre and 1 point on a share nine times in ten, but another choice of orbitals often changes a share by 10 to 60% of itself, and typically moves a centre by 0.1 eV, or by 0.3 for an early metal's d and 0.7 for a metal's p."}, "notes": ["Our DFT code projects the states on free atoms' orbitals, made orthogonal by Löwdin's method, and our own script averages over energy, so counts and shares are approximate.", "A shell's centre is the mean energy of the middle 80% of its filled states, over all its element's atoms, and its marks are the means around their 10% and 90% points. Its count includes its share of the bonds, so a formally empty shell has one too.", "Energies are from the valence-band top, and states are counted down to −12 eV. A shell may have gaps between its marks, so its centre is a mean and needn't be a level. Weight in a distant band can pull a mark far out, and the centre too.", "The shares of the highest filled and the lowest empty state are means over any states that are degenerate with them. Those within 0.3 eV can differ, since a flatter band nearby can outweigh that state.", "The rest of the states lies in shells that aren't named, such as most elements' outer s, or in no orbital, as between the atoms. Most metals' empty p shells aren't projected on, so their neighbours' counts and shares take in part of that weight.", "The remaining notes are on the crystal's structure and ground state.", "Without a U, the gap in r²SCAN+rVV10 of a compound with moments on an open d shell can be several times too narrow.", "r²SCAN+rVV10 can choose the wrong magnetic order, or give one to a crystal that really has none."], "caution": "Some of these results are doubtful; see the notes after them.", "structure": {"cell": {"a": 4.643, "b": 13.312, "c": 6.166, "beta": 114.97}, "sites": [["Mn", "2e", 0, 0.0548, 0.25], ["H", "4g", 0.2707, 0.492, 0.9076], ["H", "4g", 0.4499, 0.3292, 0.4378], ["C", "4g", 0.1541, 0.4211, 0.8384], ["C", "4g", 0.1568, 0.239, 0.8396], ["C", "4g", 0.3082, 0.3308, 0.9252], ["C", "4g", 0.3441, 0.1477, 0.9603], ["O", "4g", 0.2015, 0.0697, 0.9876], ["O", "4g", 0.3598, 0.1547, 0.4576]], "relaxed_in": "r²SCAN+rVV10", "starting_structure": "a measured one from the Crystallography Open Database"}, "values": {"filled_shells": {"Mn 3d": {"electrons_per_atom": 5.2, "centre_eV": -1.61, "lower_mark_eV": -4.8, "upper_mark_eV": -0.2}, "H 1s": {"electrons_per_atom": 0.7, "centre_eV": -6.64, "lower_mark_eV": -10.5, "upper_mark_eV": -4.2}, "C 2p": {"electrons_per_atom": 2.5, "centre_eV": -5.78, "lower_mark_eV": -9.9, "upper_mark_eV": -2.1}, "O 2p": {"electrons_per_atom": 4.8, "centre_eV": -4.8, "lower_mark_eV": -8.7, "upper_mark_eV": -1.9}}, "shares_within_0.3_eV_of_the_valence_band_top_percent": {"Mn 3d": 63, "O 2p": 25, "C 2p": 8, "the rest": 4}, "shares_within_0.3_eV_of_the_conduction_band_bottom_percent": {"C 2p": 73, "O 2p": 19, "Mn 3d": 3, "the rest": 5}, "shares_of_the_highest_filled_state_percent": {"Mn 3d": 63, "O 2p": 25, "C 2p": 7, "the rest": 5}, "shares_of_the_lowest_empty_state_percent": {"C 2p": 72, "O 2p": 18, "Mn 3d": 3, "the rest": 6}}, "ground_state": {"method": "r²SCAN+rVV10", "program": "our DFT code", "energy_above_hull_meV_per_atom": 187, "magnetic_order": "antiferromagnetic"}, "notes_on_the_results": {"notes": ["What a shell has below the lowest energy that is counted, as in the 2s bands of N, O and F, is left out, so its count can be short. That limit may run through a band here, so the marks and centres of H 1s may depend on it."]}, "run_times": {"this_property": ["Our DFT code, r²SCAN+rVV10 single point with density of states (68 atoms, 45 k-points, 350-point k-mesh for the density of states, spin-polarised): 17 min on 16 vCPUs (AMD EPYC)."]}}